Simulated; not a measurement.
{"formula": "IrP2", "space_group": "P2_1/c", "property": "Seebeck coefficient against doping and temperature", "of": {"carriers": "holes"}, "method": {"name": "Boltzmann equation at a constant relaxation time, on r²SCAN's bands with spin–orbit coupling", "program": "The DFT code and BoltzTraP2 26.3.1", "known_error": "In our tests on 18 doped crystals with gaps under 1 eV in r²SCAN, it missed 76 measured coefficients by 24 μV/K in the median, and nine in ten by under 100."}, "notes": ["BoltzTraP2 interpolated the bands from 534 k-points that symmetry leaves distinct, and misses further points near the edges by about 1 meV.", "Each mass is that of one parabolic band with as many holes and the same conductivity or Seebeck coefficient. Those are of the holes alone, and count the undoped crystal's own among them.", "The values without an axis are for grains of all orientations side by side. In so low a symmetry the axes are the conductivity's principal ones, which are found anew at each doping and temperature.", "While one sign of carrier conducts, the coefficient depends on how the relaxation time changes with energy, and not on its length. The second set of values has scattering in proportion to the density of states, which in doped crystals missed measurements by more, nearly always falling short, and sometimes had the wrong sign.", "Doping only moves the Fermi level in the static crystal's bands, which is crude at 10²¹ per cm³. Phonon drag and polarons are left out, and whether the crystal can be so doped or so heated isn't calculated."], "caution": "Some of these results are doubtful; see the notes after them.", "values": {"net_doping_per_cm3": [1e+18, 1e+19, 1e+20, 1e+21], "seebeck_coefficient_microvolt_per_K": {"300 K": [480, 289, 148, 58], "600 K": [624, 432, 250, 104], "900 K": [360, 488, 310, 139]}, "seebeck_coefficient_with_scattering_by_density_of_states_microvolt_per_K": {"300 K": [401, 208, 53, 27], "600 K": [507, 314, 138, 46], "900 K": [182, 370, 203, 67]}, "seebeck_coefficient_by_axis_microvolt_per_K": {"best conducting": {"300 K": [476, 284, 141, 51], "600 K": [612, 418, 236, 94], "900 K": [439, 478, 295, 130]}, "second": {"300 K": [475, 284, 142, 55], "600 K": [617, 423, 243, 103], "900 K": [453, 488, 306, 139]}, "third": {"300 K": [526, 338, 195, 73], "600 K": [676, 490, 300, 121], "900 K": [133, 508, 348, 155]}}, "conductivity_over_relaxation_time_1e18_per_ohm_m_s": {"300 K": [0.062, 0.61, 5.8, 48], "600 K": [0.055, 0.55, 5.3, 45], "900 K": [0.12, 0.49, 4.7, 40]}, "conductivity_over_relaxation_time_by_axis_1e18_per_ohm_m_s": {"best conducting": {"300 K": [0.092, 0.91, 8.3, 60], "600 K": [0.076, 0.75, 7.2, 54], "900 K": [0.14, 0.63, 6.0, 48]}, "second": {"300 K": [0.075, 0.74, 6.7, 51], "600 K": [0.063, 0.62, 5.9, 48], "900 K": [0.12, 0.54, 5.1, 43]}, "third": {"300 K": [0.018, 0.19, 2.3, 35], "600 K": [0.026, 0.26, 2.8, 33], "900 K": [0.099, 0.3, 3.0, 30]}}, "undoped_seebeck_coefficient_microvolt_per_K": {"600 K": 272, "900 K": 206}, "undoped_seebeck_coefficient_with_scattering_by_density_of_states_microvolt_per_K": {"600 K": 140, "900 K": 28}, "undoped_seebeck_coefficient_by_axis_microvolt_per_K": {"best conducting": {"600 K": 481, "900 K": 262}, "second": {"600 K": 463, "900 K": 3}, "third": {"600 K": -208, "900 K": 342}}, "undoped_conductivity_over_relaxation_time_1e18_per_ohm_m_s": {"600 K": 0.0049, "900 K": 0.1}, "undoped_conductivity_over_relaxation_time_by_axis_1e18_per_ohm_m_s": {"best conducting": {"600 K": 0.0057, "900 K": 0.12}, "second": {"600 K": 0.0048, "900 K": 0.098}, "third": {"600 K": 0.0044, "900 K": 0.098}}, "undoped_carriers_of_each_sign_per_cm3": {"600 K": 5.8e+16, "900 K": 1.4e+18}, "fermi_level_below_the_valence_band_top_eV": {"300 K": [-0.08, -0.01, 0.08, 0.24], "600 K": [-0.22, -0.1, 0.03, 0.22], "900 K": [-0.35, -0.23, -0.04, 0.19]}, "conductivity_mass_in_electron_masses": {"300 K": [0.45, 0.46, 0.49, 0.58], "600 K": [0.51, 0.52, 0.53, 0.63], "900 K": [0.59, 0.59, 0.6, 0.7]}, "seebeck_mass_in_electron_masses": {"300 K": [0.9, 0.94, 1.3, 2.0], "600 K": [1.4, 1.4, 1.6, 1.9], "900 K": [1.7, 1.7, 1.7, 1.8]}, "highest_power_factor_over_relaxation_time_1e10_W_per_m_K2_s": {"300 K": 19, "600 K": 51, "900 K": 79}, "doping_at_that_power_factor_per_cm3": {"300 K": 5e+20, "600 K": 6e+20, "900 K": 8e+20}, "seebeck_coefficient_at_that_power_factor_microvolt_per_K": {"300 K": 86, "600 K": 133, "900 K": 155}, "with_a_coefficient_of_at_least_100_microvolt_per_K": {"highest_power_factor_over_relaxation_time_1e10_W_per_m_K2_s": {"300 K": 18}, "doping_at_that_power_factor_per_cm3": {"300 K": 3e+20}, "seebeck_coefficient_at_that_power_factor_microvolt_per_K": {"300 K": 101}}, "gap_of_these_bands_eV": 0.74}, "structure": {"cell": {"a": 5.771, "b": 5.806, "c": 5.87, "beta": 111.32}, "sites": [["Ir", "4e", 0.2278, 0.0011, 0.2085], ["P", "4e", 0.1654, 0.1235, 0.8119], ["P", "4e", 0.3422, 0.6183, 0.1298]], "relaxed_in": "r²SCAN", "starting_structure": "a calculated one from the Materials Project"}, "ground_state": {"method": "r²SCAN", "program": "dft", "energy_above_hull_meV_per_atom": 0, "magnetic_order": "none"}, "notes_on_the_results": {"notes": ["The undoped crystal's own electrons and holes change the coefficient by 10 μV/K or more up to 10¹⁹ per cm³ at 900 K, and the second set's often at heavier doping and lower temperature too. Those values hang on the gap, and on giving electrons and holes the same relaxation time. r²SCAN usually makes a gap too narrow. HSE06 gives these bands a gap of 1.17 eV.", "The bands have a gap of 0.74 eV, against a gap of 0.74 eV without spin–orbit coupling.", "Within 0.3 eV of their top, the valence bands have maxima at the zone-boundary point k = (0.5, 0.5, −0.5) (one valley), at the zone-boundary point k = (0.5, 0.5, −0.5) (one valley, 0.07 eV lower), at the zone-boundary point k = (0, 0.5, 0.5) (one valley, 0.08 eV lower), at the zone-boundary point k = (0.5, 0, 0) (one valley, 0.09 eV lower) and further off at other points. Here k is in the reciprocal axes of the conventional cell. Valleys with a barrier of under 15 meV between them count as one.", "The undoped values hang on the gap, and the coefficient above all on the assumption that electrons and holes have the same relaxation time. At 600 K they hold only for a perfect crystal, since a real one's defects can outnumber so few carriers. At 300 K the gap is too wide for the sums to give them.", "The highest power factor is sought among the dopings of 10¹⁷ to 10²¹ per cm³ that give the coefficient the carriers' own sign, and leave the Fermi level within 0.5 eV of the gap. At 300 K its coefficient is under 100 μV/K in size, so the carriers' own conduction of heat would leave a poor thermoelectric.", "The remaining notes are on the crystal's structure and ground state.", "At its size, the gap in r²SCAN is typically 20 to 40% too narrow, by our tests, and can be under half the real one."]}, "run_times": {"this_property": ["r²SCAN+SOC single point with band energies, 3 runs (12 atoms, 96 k-points): from 22 s (bands at 78 k-points) to 48 s (bands at 236 k-points) on 16 vCPUs (AMD EPYC), summing to 1.8 min.", "BoltzTraP2, band interpolation and Boltzmann transport (12 atoms, 6 bands, 534 irreducible k-points): 10 s on 4 vCPUs (AMD EPYC).", "BoltzTraP2, band interpolation and search for valleys (12 atoms, 6 bands, 534 irreducible k-points): 6 s on 4 vCPUs (AMD EPYC).", "Together these used 29 vCPU-minutes."]}}